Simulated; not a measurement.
{"material": "amorphous Ba₀.₇Ta₀.₃O₁.₄₅ on 4H-SiC", "family": "amorphous insulators on GaN and silicon carbide", "design": {"channel": "4H-SiC", "host": "Ba", "guest": "Ta", "share": 0.3, "nitrogen": 0}, "what": "one cell of amorphous Ba₀.₇Ta₀.₃O₁.₄₅", "formula": "Ba28Ta12O58", "method": "Quenched from the melt with the learned potential PET-MAD, which also gave the vibrations, and relaxed with its cell in r²SCAN (our DFT code). The gap with vibrations is from one snapshot, so its difference from the gap at rest is noisy. A gap is at Γ. It passes over one filled level for every 20 anions, and up to as many empty ones that are spread over fewer than ten atoms. Our DFT code is version 0.2.0, and VASP is version 6.6.1, in our patched build r10. PET-MAD gives forces in two ways, as the gradient of its energy and by a quicker direct prediction, which needn't agree with it. This cell was quenched with the gradient, and the glasses in the method's own check against measurements with the direct forces. The optical permittivity is from r²SCAN in VASP.", "check_against_measurements": {"summary": "Barriers for holes were compared with 18 photoemission values from three groups, mostly of simple oxides on GaN. A change of insulator within one group's values was 0.63 eV off, against 1.03 eV for predicting no change, but among the metal oxides alone it was hardly better than predicting no change. Barriers for electrons failed the same check (1.6 eV off, no better than no change), and oxynitrides, the interface's own dipole and the other properties are unchecked.", "properties": {"barrier for holes": {"bar": "missed, with an error in a change of 0.63 eV, where 0.5 was allowed and predicting no change gives 1.03", "least_change_taken_as_resolved": "0.65 eV"}}, "failed": {"barrier for electrons": "an error in a change of 1.63 eV, against a bar of 0.50 and 1.60 for predicting no change"}}, "known_limit": "Against 12 measured cases on GaN and SiC, ten of this method's conduction edges were within about 0.8 eV, as often high as low. MgO's was about 3 eV too low, and that of an oxide of Al and Ti 1.5 eV too high. So a change in the barrier for electrons between insulators was no better than predicting none.", "caveats": ["By our own rule, a cell is partly crystallised if its cations' strongest Bragg peak is over half a perfect crystal's. Glassy ones have 0.15 to 0.4 of it, and some lie between.", "The hybrid's gaps of these glasses can miss those of real films by about 2 eV either way. Silica's is 9.9 eV against a measured 8.9 (Afanas'ev and Stesmans, 2000), and MgO's barriers on GaN are 2.3 eV for holes and 0.1 for electrons, against a measured 1.2 and 2.8 (Supardan and colleagues, 2019)."], "quench_ps": 13.8, "partly_crystallised": false, "density_g_cm3": 5.725, "optical_permittivity_zz": 3.275, "gap_ev": {"r2scan": 2.85, "hse06": 3.745, "dielectric_dependent_pbe0": 4.924, "dielectric_dependent_pbe0_with_vibrations": 4.799}, "cations": {"Ba": {"anions_around": 5.786, "median_bond_angstrom": 2.709}, "Ta": {"anions_around": 5.0, "median_bond_angstrom": 1.898}}, "largest_force_left_ev_angstrom": 0.034, "structure_from_learned_potential": {"lattice_angstrom": [[12.846, 0.0, 0.0], [0.0, 12.846, 0.0], [0.0, 0.0, 12.846]], "sites_fractional": [["O", 0.2263, 0.5922, 0.3676], ["Ta", 0.0082, 0.7433, 0.9261], ["O", 0.2697, 0.1019, 0.4644], ["O", 0.6393, 0.8442, 0.5555], ["Ba", 0.3006, 0.9313, 0.5676], ["Ta", 0.0942, 0.6341, 0.4488], ["O", 0.9728, 0.3711, 0.0845], ["Ba", 0.7372, 0.3481, 0.0248], ["O", 0.6133, 0.0212, 0.3885], ["O", 0.8953, 0.3653, 0.6139], ["Ba", 0.4358, 0.1387, 0.3847], ["O", 0.6479, 0.8051, 0.3252], ["Ta", 0.6503, 0.5823, 0.7668], ["O", 0.1037, 0.9921, 0.6155], ["O", 0.1216, 0.6808, 0.8468], ["Ba", 0.1793, 0.4073, 0.3244], ["Ba", 0.6128, 0.6005, 0.2759], ["Ba", 0.9631, 0.5489, 0.6948], ["O", 0.1317, 0.4197, 0.9121], ["Ba", 0.2372, 0.2355, 0.6032], ["O", 0.3659, 0.9035, 0.1254], ["O", 0.662, 0.2243, 0.8724], ["Ta", 0.9995, 0.4441, 0.9624], ["Ba", 0.115, 0.1005, 0.3536], ["O", 0.1026, 0.7532, 0.0511], ["O", 0.5943, 0.7106, 0.1023], ["O", 0.835, 0.249, 0.18], ["O", 0.3361, 0.1274, 0.207], ["O", 0.0839, 0.229, 0.1972], ["Ta", 0.3779, 0.0805, 0.7964], ["Ta", 0.4502, 0.3907, 0.4931], ["O", 0.8501, 0.2987, 0.4164], ["Ba", 0.2784, 0.2784, 0.9785], ["O", 0.8892, 0.7963, 0.0215], ["O", 0.4623, 0.1712, 0.8922], ["O", 0.9966, 0.1873, 0.6444], ["O", 0.3786, 0.4023, 0.6193], ["O", 0.523, 0.5719, 0.7043], ["O", 0.9357, 0.0621, 0.1828], ["Ta", 0.5846, 0.8837, 0.4285], ["Ba", 0.8815, 0.4524, 0.2667], ["Ba", 0.2558, 0.8211, 0.9436], ["Ba", 0.4819, 0.5654, 0.0136], ["O", 0.7566, 0.5559, 0.673], ["O", 0.9148, 0.0244, 0.7402], ["O", 0.0442, 0.8842, 0.8916], ["Ta", 0.9673, 0.0319, 0.6039], ["O", 0.4402, 0.865, 0.4214], ["Ba", 0.8471, 0.7463, 0.4265], ["Ba", 0.8558, 0.9799, 0.9607], ["O", 0.6477, 0.046, 0.0273], ["O", 0.6475, 0.4913, 0.8815], ["O", 0.3861, 0.6817, 0.9116], ["O", 0.3549, 0.33, 0.403], ["O", 0.1911, 0.7692, 0.4766], ["O", 0.032, 0.511, 0.3923], ["O", 0.3127, 0.7519, 0.6844], ["Ba", 0.2732, 0.5554, 0.8016], ["Ba", 0.344, 0.6353, 0.5387], ["O", 0.2675, 0.1839, 0.804], ["O", 0.9361, 0.1167, 0.4738], ["O", 0.4976, 0.9878, 0.8462], ["Ba", 0.7795, 0.8549, 0.7102], ["O", 0.8999, 0.3945, 0.8711], ["O", 0.9568, 0.1639, 0.9812], ["Ta", 0.2768, 0.0167, 0.1384], ["O", 0.2862, 0.9664, 0.7911], ["Ba", 0.7889, 0.1243, 0.3337], ["Ta", 0.9611, 0.1955, 0.1264], ["O", 0.5071, 0.5137, 0.4438], ["Ta", 0.6054, 0.0875, 0.8962], ["O", 0.0854, 0.2945, 0.4672], ["O", 0.9781, 0.6762, 0.543], ["O", 0.2314, 0.0579, 0.0085], ["Ba", 0.4737, 0.7961, 0.7751], ["O", 0.9163, 0.728, 0.8057], ["Ba", 0.5659, 0.8861, 0.139], ["O", 0.7196, 0.4962, 0.1401], ["Ba", 0.7247, 0.4414, 0.5123], ["O", 0.8941, 0.9183, 0.5516], ["O", 0.1537, 0.5801, 0.5824], ["O", 0.3878, 0.4199, 0.9149], ["O", 0.1718, 0.9585, 0.2208], ["O", 0.6624, 0.7156, 0.8201], ["Ba", 0.7579, 0.6486, 0.0096], ["Ba", 0.5025, 0.3433, 0.7861], ["Ba", 0.848, 0.2233, 0.7829], ["Ba", 0.106, 0.782, 0.6703], ["O", 0.4113, 0.1041, 0.6606], ["Ba", 0.1063, 0.0635, 0.8421], ["O", 0.7106, 0.0215, 0.8206], ["O", 0.559, 0.2989, 0.5064], ["O", 0.9645, 0.5843, 0.9766], ["Ta", 0.9536, 0.2706, 0.5194], ["Ba", 0.0017, 0.8439, 0.1798], ["O", 0.7686, 0.5701, 0.3786], ["Ba", 0.2515, 0.7731, 0.2948], ["O", 0.0335, 0.727, 0.3364]]}, "structure_after_r2scan": {"lattice_angstrom": [[12.819, -0.313, 0.087], [-0.313, 12.744, -0.073], [0.087, -0.073, 12.337]], "sites_fractional": [["O", 0.2144, 0.6016, 0.3462], ["Ta", 0.0058, 0.7336, 0.9458], ["O", 0.2706, 0.1179, 0.4582], ["O", 0.6164, 0.8466, 0.581], ["Ba", 0.2968, 0.9481, 0.5502], ["Ta", 0.088, 0.6448, 0.4392], ["O", 0.9922, 0.3705, 0.0478], ["Ba", 0.6526, 0.3247, 0.0347], ["O", 0.6053, 0.0343, 0.4073], ["O", 0.8832, 0.37, 0.6204], ["Ba", 0.441, 0.1681, 0.382], ["O", 0.6599, 0.8198, 0.3396], ["Ta", 0.6761, 0.543, 0.7445], ["O", 0.0801, 0.9976, 0.6051], ["O", 0.102, 0.6284, 0.8765], ["Ba", 0.1712, 0.4097, 0.329], ["Ba", 0.6036, 0.599, 0.2723], ["Ba", 0.9709, 0.551, 0.6882], ["O", 0.2007, 0.466, 0.0031], ["Ba", 0.2349, 0.2472, 0.6118], ["O", 0.3625, 0.903, 0.1281], ["O", 0.6718, 0.1699, 0.8545], ["Ta", 0.0624, 0.4838, 0.9674], ["Ba", 0.1037, 0.1095, 0.3564], ["O", 0.1053, 0.7722, 0.0657], ["O", 0.5916, 0.7133, 0.1028], ["O", 0.8313, 0.2675, 0.1615], ["O", 0.356, 0.1446, 0.1839], ["O", 0.0779, 0.2466, 0.2027], ["Ta", 0.3587, 0.0766, 0.8107], ["Ta", 0.4514, 0.4128, 0.521], ["O", 0.8481, 0.2969, 0.4134], ["Ba", 0.3131, 0.2851, 0.0015], ["O", 0.8929, 0.8053, 0.0293], ["O", 0.4635, 0.1552, 0.9082], ["O", 0.9581, 0.1831, 0.6617], ["O", 0.3707, 0.4056, 0.6511], ["O", 0.5751, 0.4763, 0.6595], ["O", 0.9256, 0.08, 0.178], ["Ta", 0.5849, 0.8925, 0.4438], ["Ba", 0.8864, 0.4778, 0.224], ["Ba", 0.2651, 0.8226, 0.9262], ["Ba", 0.4721, 0.5745, 0.0072], ["O", 0.7706, 0.5988, 0.6439], ["O", 0.9013, 0.9978, 0.7568], ["O", 0.0629, 0.8515, 0.8687], ["Ta", 0.9415, 0.0282, 0.6112], ["O", 0.445, 0.8594, 0.4167], ["Ba", 0.838, 0.739, 0.4323], ["Ba", 0.8344, 0.9914, 0.9672], ["O", 0.6298, 0.0526, 0.0504], ["O", 0.7285, 0.4418, 0.8346], ["O", 0.3798, 0.6751, 0.8891], ["O", 0.3495, 0.3521, 0.4304], ["O", 0.187, 0.7862, 0.456], ["O", 0.0196, 0.5153, 0.3962], ["O", 0.3161, 0.7531, 0.6784], ["Ba", 0.268, 0.5611, 0.766], ["Ba", 0.3449, 0.6728, 0.4966], ["O", 0.2645, 0.1901, 0.8183], ["O", 0.9199, 0.1156, 0.4751], ["O", 0.4553, 0.9655, 0.8689], ["Ba", 0.7819, 0.82, 0.7218], ["O", 0.0371, 0.4203, 0.8329], ["O", 0.9603, 0.1615, 0.9706], ["Ta", 0.2883, 0.0244, 0.1285], ["O", 0.2603, 0.9693, 0.7672], ["Ba", 0.7807, 0.1302, 0.3209], ["Ta", 0.9603, 0.2184, 0.115], ["O", 0.4956, 0.5362, 0.4521], ["Ta", 0.587, 0.0558, 0.9077], ["O", 0.0775, 0.2936, 0.484], ["O", 0.985, 0.6956, 0.5453], ["O", 0.2541, 0.0489, 0.9863], ["Ba", 0.4933, 0.7953, 0.7621], ["O", 0.8998, 0.6943, 0.8373], ["Ba", 0.5596, 0.8849, 0.1589], ["O", 0.6934, 0.4882, 0.1261], ["Ba", 0.7302, 0.438, 0.495], ["O", 0.8617, 0.9172, 0.5513], ["O", 0.1578, 0.5937, 0.574], ["O", 0.4803, 0.3836, 0.9526], ["O", 0.1718, 0.9815, 0.2107], ["O", 0.6291, 0.6532, 0.8283], ["Ba", 0.7569, 0.6413, 0.0044], ["Ba", 0.5271, 0.2969, 0.7656], ["Ba", 0.8743, 0.2857, 0.8206], ["Ba", 0.1175, 0.7925, 0.668], ["O", 0.4153, 0.1117, 0.6778], ["Ba", 0.0924, 0.0569, 0.8418], ["O", 0.6653, 0.9431, 0.8547], ["O", 0.5496, 0.311, 0.5056], ["O", 0.968, 0.5853, 0.0322], ["Ta", 0.94, 0.2683, 0.5269], ["Ba", 0.9873, 0.8717, 0.1922], ["O", 0.7662, 0.5697, 0.3554], ["Ba", 0.2226, 0.7672, 0.2426], ["O", 0.0202, 0.7262, 0.3235]]}, "run_times": ["r²SCAN and HSE06 on the channel's crystal in our DFT code (8 atoms): 8 s on 16 vCPUs (Intel Xeon).", "melt and quench of the insulator on the channel with PET-MAD, 10 runs (263 atoms): 556 to 2,105 s each on 16 vCPUs (AMD EPYC, Intel Xeon).", "r²SCAN relaxation of the stack in our DFT code, 10 runs (359 atoms): 225 to 705 s each on 16 vCPUs (Intel Xeon).", "melt, quench and vibrations of the glass with PET-MAD, on its energy's gradient, 6 runs (98 atoms): 1,800 to 1,839 s each on 4 vCPUs (Intel Xeon).", "r²SCAN relaxation of the glass in our DFT code, 6 runs (98 atoms): 556 to 1,153 s each on 16 vCPUs (AMD EPYC, Intel Xeon).", "levels of the glass in our DFT code, once with HSE06 and twice with dielectric-dependent PBE0, 6 runs (98 atoms): 364 to 1,036 s each on 16 vCPUs (AMD EPYC, Intel Xeon)."]}